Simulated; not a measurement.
{"series": "Core levels after adsorption of water and the alcohols, ROH, on hydroxylated monoclinic HfO₂(-111), with 2.3 terminal OH and 2.3 bridging OH per nm²", "what_changes": "the group R", "about": "These values are gathered from the members' own records, and the series may have further members that aren't given here. A pair of members is compared in the methods that have both. The methods disagree on it if two put it in opposite orders, each by more than any stated margin, and it's otherwise too close to tell if one is within that margin. Signs are counted likewise. A percentage is null where the mean size is within the margin. Agreement between methods doesn't show that they're right.", "quantities": [{"quantity": "O 1s binding energy from the clean face's vacuum level, in eV", "methods_and_checks": ["Plane-wave PAW DFT in VASP 6.6.1, as the difference of total energies with and without a core hole, corrected on a surface for the hole's periodic images. Each functional takes the same structure, which r²SCAN+rVV10 in our DFT code relaxed, mostly from a learned potential's proposal. Each element's binding energies are tied to one measured line, so the functionals' agreement on their size shows little, and it's their changes between members that test them. The runs have a frozen core, and on our test molecules r²SCAN's 2p shifts of Al, Si, P and S were on average 6 to 7% larger than all-electron PySCF's, by up to 0.6 eV, and some metals' were off by as large a share or more. A small shift whose initial- and final-state parts nearly cancel can be off by a larger one. A member with unlike atoms of an element gives the sort that its note names. Unless the quantity names an element, that atom can be of another element from one member to the next, as the one that binds comes first. Outside metals each face has its own zero, its vacuum level, so a change of binding energy between faces includes that of their potentials, and spectra wouldn't show it as it stands. Members can differ in their site and coverage, and their own records have the known errors."], "members": [{"member": "H2O", "note": "1s of O in H2O, bonded to 2 H, and to Hf of the surface; its sort is unchecked against measurements", "r²SCAN": 538.45, "HSE06": 538.47, "PBEsol": 538.35}, {"member": "MeOH", "note": "1s of O in MeOH, bonded to H and C, and to Hf of the surface; its sort is unchecked against measurements", "r²SCAN": 537.99, "HSE06": 538.0, "PBEsol": 538.0}, {"member": "EtOH", "note": "1s of O in EtOH, bonded to H and C, and to Hf of the surface; its sort is unchecked against measurements", "r²SCAN": 537.82, "HSE06": 537.83, "PBEsol": 537.83}, {"member": "iPrOH", "note": "1s of O in iPrOH, bonded to H and C, and to Hf of the surface; its sort is unchecked against measurements", "r²SCAN": 537.62, "HSE06": 537.63, "PBEsol": 537.63}, {"member": "BuOH", "note": "1s of O in BuOH, bonded to H and C, and to Hf of the surface; its sort is unchecked against measurements", "r²SCAN": 537.94, "HSE06": 537.94, "PBEsol": 537.94}, {"member": "tBuOH", "note": "1s of O in tBuOH, bonded to H and C, and to Hf of the surface; its sort is unchecked against measurements", "r²SCAN": 537.47, "HSE06": 537.48, "PBEsol": 537.48}], "agreement": {"margin": 0.1, "all methods": {"on_each_member's_sign": {"agree": 6, "disagree": 0}, "on_each_pair's_order": {"agree": 14, "disagree": 0, "too_close_to_tell": 1}}, "HSE06 against r²SCAN": {"on_each_member's_sign": {"agree": 6, "disagree": 0}, "on_each_pair's_order": {"agree": 14, "disagree": 0, "too_close_to_tell": 1}, "mean_difference": 0.01, "mean_absolute_difference_as_percent_of_the_mean_size": 0.0, "mean_absolute_difference_in_changes_between_members_as_percent_of_their_mean_size": 1.6}, "PBEsol against r²SCAN": {"on_each_member's_sign": {"agree": 6, "disagree": 0}, "on_each_pair's_order": {"agree": 14, "disagree": 0, "too_close_to_tell": 1}, "mean_difference": -0.01, "mean_absolute_difference_as_percent_of_the_mean_size": 0.0, "mean_absolute_difference_in_changes_between_members_as_percent_of_their_mean_size": 9.5}}}, {"quantity": "shift of the named atom's line from the free molecule's, in eV", "methods_and_checks": ["Plane-wave PAW DFT in VASP 6.6.1, as the difference of total energies with and without a core hole, corrected on a surface for the hole's periodic images. Each functional takes the same structure, which r²SCAN+rVV10 in our DFT code relaxed, mostly from a learned potential's proposal. Each element's binding energies are tied to one measured line, so the functionals' agreement on their size shows little, and it's their changes between members that test them. The runs have a frozen core, and on our test molecules r²SCAN's 2p shifts of Al, Si, P and S were on average 6 to 7% larger than all-electron PySCF's, by up to 0.6 eV, and some metals' were off by as large a share or more. A small shift whose initial- and final-state parts nearly cancel can be off by a larger one. A member with unlike atoms of an element gives the sort that its note names. Unless the quantity names an element, that atom can be of another element from one member to the next, as the one that binds comes first. Outside metals each face has its own zero, its vacuum level, so a change of binding energy between faces includes that of their potentials, and spectra wouldn't show it as it stands. Members can differ in their site and coverage, and their own records have the known errors."], "members": [{"member": "H2O", "note": "1s of O in H2O, bonded to 2 H, and to Hf of the surface; counted from free H2O's O bonded to 2 H; its sort is unchecked against measurements", "r²SCAN": -1.45, "HSE06": -1.43, "PBEsol": -1.55}, {"member": "MeOH", "note": "1s of O in MeOH, bonded to H and C, and to Hf of the surface; counted from free MeOH's O bonded to H and C; its sort is unchecked against measurements", "r²SCAN": -1.11, "HSE06": -1.1, "PBEsol": -1.18}, {"member": "EtOH", "note": "1s of O in EtOH, bonded to H and C, and to Hf of the surface; counted from free EtOH's O bonded to H and C; its sort is unchecked against measurements", "r²SCAN": -0.94, "HSE06": -0.93, "PBEsol": -1.0}, {"member": "iPrOH", "note": "1s of O in iPrOH, bonded to H and C, and to Hf of the surface; counted from free iPrOH's O bonded to H and C; its sort is unchecked against measurements", "r²SCAN": -0.87, "HSE06": -0.86, "PBEsol": -0.93}, {"member": "BuOH", "note": "1s of O in BuOH, bonded to H and C, and to Hf of the surface; counted from free BuOH's O bonded to H and C; its sort is unchecked against measurements", "r²SCAN": -0.71, "HSE06": -0.7, "PBEsol": -0.77}, {"member": "tBuOH", "note": "1s of O in tBuOH, bonded to H and C, and to Hf of the surface; counted from free tBuOH's O bonded to H and C; its sort is unchecked against measurements", "r²SCAN": -0.81, "HSE06": -0.79, "PBEsol": -0.86}], "agreement": {"margin": 0.1, "all methods": {"on_each_member's_sign": {"agree": 6, "disagree": 0}, "on_each_pair's_order": {"agree": 12, "disagree": 0, "too_close_to_tell": 3}}, "HSE06 against r²SCAN": {"on_each_member's_sign": {"agree": 6, "disagree": 0}, "on_each_pair's_order": {"agree": 12, "disagree": 0, "too_close_to_tell": 3}, "mean_difference": 0.0133, "mean_absolute_difference_as_percent_of_the_mean_size": 1.4, "mean_absolute_difference_in_changes_between_members_as_percent_of_their_mean_size": 1.7}, "PBEsol against r²SCAN": {"on_each_member's_sign": {"agree": 6, "disagree": 0}, "on_each_pair's_order": {"agree": 12, "disagree": 0, "too_close_to_tell": 3}, "mean_difference": -0.0667, "mean_absolute_difference_as_percent_of_the_mean_size": 6.8, "mean_absolute_difference_in_changes_between_members_as_percent_of_their_mean_size": 6.0}}}, {"quantity": "shift from the substrate's own line, of a surface atom that the species has changed, in eV", "methods_and_checks": ["Plane-wave PAW DFT in VASP 6.6.1, as the difference of total energies with and without a core hole, corrected on a surface for the hole's periodic images. Each functional takes the same structure, which r²SCAN+rVV10 in our DFT code relaxed, mostly from a learned potential's proposal. Each element's binding energies are tied to one measured line, so the functionals' agreement on their size shows little, and it's their changes between members that test them. The runs have a frozen core, and on our test molecules r²SCAN's 2p shifts of Al, Si, P and S were on average 6 to 7% larger than all-electron PySCF's, by up to 0.6 eV, and some metals' were off by as large a share or more. A small shift whose initial- and final-state parts nearly cancel can be off by a larger one. A member with unlike atoms of an element gives the sort that its note names. Unless the quantity names an element, that atom can be of another element from one member to the next, as the one that binds comes first. Outside metals each face has its own zero, its vacuum level, so a change of binding energy between faces includes that of their potentials, and spectra wouldn't show it as it stands. Members can differ in their site and coverage, and their own records have the known errors."], "members": [{"member": "H2O", "note": "4f7/2 of surface Hf bonded to 6 O, and to O of the species; its sort is unchecked against measurements", "r²SCAN": 0.15, "HSE06": 0.17, "PBEsol": 0.15}, {"member": "MeOH", "note": "4f7/2 of surface Hf bonded to 6 O, and to O of the species; its sort is unchecked against measurements", "r²SCAN": 0.17, "HSE06": 0.19, "PBEsol": 0.16}, {"member": "EtOH", "note": "4f7/2 of surface Hf bonded to 6 O, and to O of the species; its sort is unchecked against measurements", "r²SCAN": 0.16, "HSE06": 0.18, "PBEsol": 0.15}, {"member": "iPrOH", "note": "4f7/2 of surface Hf bonded to 6 O, and to O of the species; its sort is unchecked against measurements", "r²SCAN": 0.16, "HSE06": 0.18, "PBEsol": 0.15}, {"member": "BuOH", "note": "4f7/2 of surface Hf bonded to 6 O, and to O of the species; its sort is unchecked against measurements", "r²SCAN": 0.15, "HSE06": 0.17, "PBEsol": 0.14}, {"member": "tBuOH", "note": "4f7/2 of surface Hf bonded to 6 O, and to O of the species; its sort is unchecked against measurements", "r²SCAN": 0.24, "HSE06": 0.27, "PBEsol": 0.23}], "agreement": {"margin": 0.1, "all methods": {"on_each_member's_sign": {"agree": 6, "disagree": 0}, "on_each_pair's_order": {"agree": 0, "disagree": 0, "too_close_to_tell": 15}}, "HSE06 against r²SCAN": {"on_each_member's_sign": {"agree": 6, "disagree": 0}, "on_each_pair's_order": {"agree": 0, "disagree": 0, "too_close_to_tell": 15}, "mean_difference": 0.0217, "mean_absolute_difference_as_percent_of_the_mean_size": 12.6, "mean_absolute_difference_in_changes_between_members_as_percent_of_their_mean_size": null}, "PBEsol against r²SCAN": {"on_each_member's_sign": {"agree": 6, "disagree": 0}, "on_each_pair's_order": {"agree": 0, "disagree": 0, "too_close_to_tell": 15}, "mean_difference": -0.00833, "mean_absolute_difference_as_percent_of_the_mean_size": 4.9, "mean_absolute_difference_in_changes_between_members_as_percent_of_their_mean_size": null}}}, {"quantity": "C 1s binding energy from the clean face's vacuum level, in eV", "methods_and_checks": ["Plane-wave PAW DFT in VASP 6.6.1, as the difference of total energies with and without a core hole, corrected on a surface for the hole's periodic images. Each functional takes the same structure, which r²SCAN+rVV10 in our DFT code relaxed, mostly from a learned potential's proposal. Each element's binding energies are tied to one measured line, so the functionals' agreement on their size shows little, and it's their changes between members that test them. The runs have a frozen core, and on our test molecules r²SCAN's 2p shifts of Al, Si, P and S were on average 6 to 7% larger than all-electron PySCF's, by up to 0.6 eV, and some metals' were off by as large a share or more. A small shift whose initial- and final-state parts nearly cancel can be off by a larger one. A member with unlike atoms of an element gives the sort that its note names. Unless the quantity names an element, that atom can be of another element from one member to the next, as the one that binds comes first. Outside metals each face has its own zero, its vacuum level, so a change of binding energy between faces includes that of their potentials, and spectra wouldn't show it as it stands. Members can differ in their site and coverage, and their own records have the known errors."], "members": [{"member": "MeOH", "note": "1s of C in MeOH, bonded to 3 H and O; its sort is unchecked against measurements", "r²SCAN": 291.58, "HSE06": 291.62, "PBEsol": 291.47}, {"member": "EtOH", "note": "1s of C in EtOH, bonded to 2 H, O and C; its sort is unchecked against measurements", "r²SCAN": 291.52, "HSE06": 291.58, "PBEsol": 291.45}, {"member": "iPrOH", "note": "1s of C in iPrOH, bonded to H, O and 2 C; its sort is unchecked against measurements", "r²SCAN": 291.67, "HSE06": 291.75, "PBEsol": 291.65}, {"member": "BuOH", "note": "1s of C in BuOH, bonded to 2 H, O and C; its sort is unchecked against measurements", "r²SCAN": 291.82, "HSE06": 291.89, "PBEsol": 291.76}, {"member": "tBuOH", "note": "1s of C in tBuOH, bonded to O and 3 C; its sort is unchecked against measurements", "r²SCAN": 291.91, "HSE06": 292.01, "PBEsol": 291.94}], "agreement": {"margin": 0.1, "all methods": {"on_each_member's_sign": {"agree": 5, "disagree": 0}, "on_each_pair's_order": {"agree": 7, "disagree": 0, "too_close_to_tell": 3}}, "HSE06 against r²SCAN": {"on_each_member's_sign": {"agree": 5, "disagree": 0}, "on_each_pair's_order": {"agree": 7, "disagree": 0, "too_close_to_tell": 3}, "mean_difference": 0.07, "mean_absolute_difference_as_percent_of_the_mean_size": 0.0, "mean_absolute_difference_in_changes_between_members_as_percent_of_their_mean_size": 13.7}, "PBEsol against r²SCAN": {"on_each_member's_sign": {"agree": 5, "disagree": 0}, "on_each_pair's_order": {"agree": 7, "disagree": 0, "too_close_to_tell": 3}, "mean_difference": -0.046, "mean_absolute_difference_as_percent_of_the_mean_size": 0.0, "mean_absolute_difference_in_changes_between_members_as_percent_of_their_mean_size": 32.4}}}]}